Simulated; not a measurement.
{"formula": "Pb2B2O5", "space_group": "P1", "property": "point defect", "of": {"defect": "F on O's site", "site": ["O", "1a", 0.9023, 0.4318, 0.407]}, "method": {"name": "HSE06 supercell at one k-point, with the atoms held where r²SCAN left them after a search in PBEsol, and corrected for its size", "program": "VASP 6.6.1, with our DFT code for the band gap and the permittivities, and pydefect 0.10.1 for the correction"}, "notes": ["Charges from +1 to −1 were calculated, in a supercell of 108 atoms whose images lie 11.7 Å apart. There, at one mean-value k-point, away from Γ, VASP relaxed 14 defect structures with PBEsol, and then, with r²SCAN, the best at each charge that the defect held. A relaxation stops, often at its first step in the second functional, once it is predicted to gain under 4 meV more in the first or 8 meV in the second, and that gain is counted. One that runs out of steps may have up to 50 meV left. The size correction (after Kumagai and Oba) uses a static permittivity of 10.8 to 16.0 by axis. Of three sites it is on the one that is lowest at a charge of +1, by 0.84 and 0.91 eV in PBEsol. Its other charges were started only there, and on another site its levels may differ. Of the 15 sites that O has, only three were calculated.", "In such a compound of Pb, HSE06's gap may be too wide as well as too narrow, and the levels' depths err with it.", "The remaining notes are on the crystal's structure and ground state.", "The gap in r²SCAN is typically 20 to 30% too narrow, by our tests.", "With spin–orbit coupling a gap in r²SCAN is usually too narrow, so it needn't be nearer the real one than the gap without."], "caution": "Some of these results are doubtful; see the notes after them.", "structure": {"cell": {"a": 6.999, "b": 7.243, "c": 7.843, "alpha": 76.39, "beta": 76.63, "gamma": 73.66}, "sites": [["Pb", "1a", 0, 0, 0], ["Pb", "1a", 0.0168, 0.0841, 0.4871], ["Pb", "1a", 0.1926, 0.5564, 0.328], ["Pb", "1a", 0.566, 0.9541, 0.8559], ["Pb", "1a", 0.6642, 0.4707, 0.6621], ["Pb", "1a", 0.7514, 0.4872, 0.1711], ["B", "1a", 0.0431, 0.6396, 0.7983], ["B", "1a", 0.1895, 0.3099, 0.6991], ["B", "1a", 0.2023, 0.3453, 0.0069], ["B", "1a", 0.4906, 0.8596, 0.3942], ["B", "1a", 0.5234, 0.1634, 0.1583], ["B", "1a", 0.53, 0.1572, 0.4825], ["O", "1a", 0.0334, 0.2586, 0.0983], ["O", "1a", 0.0455, 0.1889, 0.7305], ["O", "1a", 0.0782, 0.5215, 0.6735], ["O", "1a", 0.117, 0.562, 0.9557], ["O", "1a", 0.305, 0.266, 0.8427], ["O", "1a", 0.3255, 0.2877, 0.5236], ["O", "1a", 0.3445, 0.3235, 0.1262], ["O", "1a", 0.4699, 0.9702, 0.2272], ["O", "1a", 0.4866, 0.6675, 0.4335], ["O", "1a", 0.5153, 0.9504, 0.5223], ["O", "1a", 0.614, 0.2102, 0.2933], ["O", "1a", 0.6627, 0.1712, 0.5965], ["O", "1a", 0.6709, 0.1463, 0.9938], ["O", "1a", 0.9023, 0.4318, 0.407], ["O", "1a", 0.9314, 0.8271, 0.7695]], "relaxed_in": "r²SCAN", "starting_structure": "a calculated one from the Materials Project"}, "values": {"host_band_gap_eV": 3.76, "stable_charges": [1, -1], "transition_levels": [{"charges": "+1/-1", "above_valence_band_eV": 3.1, "below_conduction_band_eV": 0.66}]}, "ground_state": {"method": "r²SCAN", "program": "our DFT code", "energy_above_hull_meV_per_atom": 0, "magnetic_order": "none"}, "notes_on_the_results": {"notes": ["VASP then ran HSE06 on four of the defect's structures and on the perfect cell, with the atoms held. Those are the states that were stable in r²SCAN or might become so, and the hybrid hasn't tested any other charge. The valence-band top is the perfect cell's highest level, moved by r²SCAN's step from its k-point to the true top, and the gap of 3.8 eV is HSE06's by our DFT code. These values leave out spin–orbit coupling, which narrows the ground state's gap by 0.14 eV.", "As the Fermi level rises through the gap, the defect's charge goes from +1 to −1. (+1/−1) lies 3.10 eV above the valence-band top and 0.66 eV below the conduction-band bottom. It takes more than one electron at once (negative U), and there the charge 0 lies 0.36 eV higher.", "Counting from the valence-band top, the study from r²SCAN's energies, in the same gap, has (+1/−1) at 3.07 eV.", "At a charge of +1, it has 4 Pb at 2.34 to 2.57 Å and 3 O at 2.79 Å, where O had 4 Pb at 2.24 to 2.39 Å and 3 O at 2.81 to 2.92 Å. At a charge of −1, it has 3 Pb at 2.50 to 2.67 Å, 1 B at 2.59 Å and 3 O at 2.90 to 3.02 Å, where O had 4 Pb at 2.24 to 2.39 Å and 1 O at 2.92 Å (of which 2 Pb are now 3.25 to 4.75 Å away), and lies 2.4 Å off the site.", "At a charge of −1 it has moved so far that it is really an interstitial beside a vacancy. Only the nearest neighbours are listed, so longer bonds may be left out."], "on_the_method": {"known_error": "Twenty donors' levels were 0.13 eV from measured ones on average, but the eight deeper than 0.1 eV were 0.3 off and the worst 1.2."}}, "run_times": {"this_property": ["Our DFT code, r²SCAN single point (27 atoms, 36 k-points): 12 s on 16 vCPUs (AMD EPYC).", "Our DFT code, HSE06 single point with band energies (27 atoms, 18 k-points, bands at 4 k-points): 3.3 min on 16 vCPUs (AMD EPYC).", "Our DFT code, r²SCAN single point with band energies (27 atoms, 60 k-points, bands at 4 k-points): 17 s on 16 vCPUs (AMD EPYC).", "Our DFT code, r²SCAN DFPT Γ-point phonons, permittivity and Born charges with their ground state (27 atoms, 36 k-points, further k-points of its own for the field's response): 1.8 min on 16 vCPUs (AMD EPYC).", "pydefect, finite-size charge corrections, 18 runs: 2 to 6 s each on 4 vCPUs, summing to 48 s.", "Its runs, timed or not, include those on the perfect crystal, and the semilocal search for the defect's structures."]}}